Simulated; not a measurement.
{"series": "Knocking Si, kicked without its ligands, off Si(111), with one H on each top Si atom, along the normal, after a modification (3 in the cell, or 2.6 per nm²)", "what_changes": "the modifier, and with it the site", "about": "These values are gathered from the members' own records, and the series may have further members that aren't given here. A pair of members is compared in the methods that have both. The methods disagree on it if two put it in opposite orders, each by more than any stated margin, and it's otherwise too close to tell if one is within that margin. Signs are counted likewise. A percentage is null where the mean size is within the margin. Agreement between methods doesn't show that they're right.", "quantities": [{"quantity": "the frozen removal energy, in eV", "methods_and_checks": ["In VASP, on few k-points. The energy to take the kicked atoms far away with every atom frozen, theirs and the slab's, as single points on the r²SCAN structure. The slab and the free atoms are each neutral, and each the lowest that a few starting spins led to. The other methods start from r²SCAN's electronic states, and only rVV10 has long-range dispersion. Nothing relaxes, so it's more than a desorption energy. It can't be measured."], "members": [{"member": "added HCl: Si from atom 75, with 4 bonds to Cl and Si", "note": "Its own record lists doubts.", "r²SCAN": 12.29, "r²SCAN+rVV10": 12.42, "PBEsol": 12.32, "RPBE": 11.17, "HSE06": 12.57}, {"member": "added HF: Si from atom 52, with 4 bonds to F and Si", "note": "Its own record lists doubts.", "r²SCAN": 17.95, "r²SCAN+rVV10": 18.07, "PBEsol": 17.79, "RPBE": 16.24, "HSE06": 18.09}], "agreement": {"margin": 0.1, "all methods": {"on_each_member's_sign": {"agree": 2, "disagree": 0}, "on_each_pair's_order": {"agree": 1, "disagree": 0}}, "r²SCAN+rVV10 against r²SCAN": {"on_each_member's_sign": {"agree": 2, "disagree": 0}, "on_each_pair's_order": {"agree": 1, "disagree": 0}, "mean_difference": 0.125, "mean_absolute_difference_as_percent_of_the_mean_size": 0.8, "mean_absolute_difference_in_changes_between_members_as_percent_of_their_mean_size": 0.2}, "PBEsol against r²SCAN": {"on_each_member's_sign": {"agree": 2, "disagree": 0}, "on_each_pair's_order": {"agree": 1, "disagree": 0}, "mean_difference": -0.065, "mean_absolute_difference_as_percent_of_the_mean_size": 0.6, "mean_absolute_difference_in_changes_between_members_as_percent_of_their_mean_size": 3.4}, "RPBE against r²SCAN": {"on_each_member's_sign": {"agree": 2, "disagree": 0}, "on_each_pair's_order": {"agree": 1, "disagree": 0}, "mean_difference": -1.42, "mean_absolute_difference_as_percent_of_the_mean_size": 9.4, "mean_absolute_difference_in_changes_between_members_as_percent_of_their_mean_size": 10.4}, "HSE06 against r²SCAN": {"on_each_member's_sign": {"agree": 2, "disagree": 0}, "on_each_pair's_order": {"agree": 1, "disagree": 0}, "mean_difference": 0.21, "mean_absolute_difference_as_percent_of_the_mean_size": 1.4, "mean_absolute_difference_in_changes_between_members_as_percent_of_their_mean_size": 2.5}}}]}